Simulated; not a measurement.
{"formula": "Mg6GaSi2", "space_group": "Immm", "property": "optical response and colour of a metal", "method": {"name": "r²SCAN", "program": "dft", "known_error": "In our tests on 21 metals, its reflectance near 633 nm missed the measured one by 4 percentage points in the median, but by 19 to 28 in copper, TiN and AuAl₂, and in an earlier test by 38 in VN."}, "notes": ["The spectrum is that of independent particles, without local fields or spin–orbit coupling. The free electrons' damping isn't calculated, but taken as 0.1 eV. The transitions between bands are smeared by 0.1 eV, and their lifetimes, which would smooth peaks and dips, are left out.", "A reflectance is a flat surface's at normal incidence, and the colour is that of its mirror reflection in daylight. They and ε are means over polarisations. The film is free-standing and has that mean ε, and the sunlight is AM1.5G. The sphere is far smaller than the wavelength, and a value for a range is a mean over photon energy. The dip is the lowest clear local minimum from 390 to 750 nm, and its place is only rough.", "The lowest plasmon is taken as the first energy at which ε₁ rises through zero with an ε₂ under 2, or under 5 if that zero is sharp. The strongest peak of energy loss can lie far higher. Over 8 eV ε₁ often grazes zero, so the plasmon can be many eV wide, and another zero could have counted. Its energy hasn't been tested against measurement."], "values": {"unscreened_plasma_energy_of_free_electrons_eV": 4.42, "least_unscreened_plasma_energy_over_polarisations_eV": 3.72, "polarisation_of_plasmon_and_onset": "along a", "lowest_plasmon_eV": 13.33, "interband_onset_eV": null, "reflectance_percent": {"450 nm": 70, "550 nm": 66, "633 nm": 67, "650 nm": 68}, "permittivity_at_633_nm": {"ε1": -13, "ε2": 27}, "dip_in_reflectance": {"wavelength_nm": 520, "reflectance_percent": 65}, "interband_ε2": {"0.5 eV": 95, "0.75 eV": 61, "1 eV": 44, "1.25 eV": 38, "1.5 eV": 37, "2 eV": 26, "3 eV": 15, "5 eV": 3.2}, "plasmonic_quality_−ε1/ε2_at_633_nm": 0.47, "colour_CIELAB": {"L*": 85, "a*": 2, "b*": -3, "C*": 3}, "sunlight_absorbed_by_an_opaque_piece_percent": 30, "daylight_through_a_10_nm_film_percent": 16, "width_of_hyperbolic_range_eV": 0.0, "absorption_of_a_small_sphere_in_water_um2_per_um3": {"400 to 700 nm": 10, "700 to 1350 nm": 3.6}, "mean_interband_ε2_from_800_to_2500_nm": 51}, "structure": {"cell": {"a": 8.525, "b": 8.676, "c": 9.626}, "sites": [["Mg", "8l", 0, 0.2858, 0.3232], ["Mg", "8m", 0.2024, 0, 0.2492], ["Mg", "8n", 0.1907, 0.2755, 0], ["Ga", "2a", 0, 0, 0], ["Ga", "2c", 0.5, 0.5, 0], ["Si", "4e", 0.352, 0, 0], ["Si", "4j", 0.5, 0, 0.3787]], "relaxed_in": "r²SCAN", "starting_structure": "a calculated one from the Alexandria database"}, "ground_state": {"method": "r²SCAN", "program": "dft", "energy_above_hull_meV_per_atom": 133, "magnetic_order": "none"}, "notes_on_the_results": {"notes": ["The free electrons' plasma energy is 4.42 eV (5.5 along a, 3.7 along b and 3.9 along c). The plasmon is given for light polarised along a, where the crystal conducts best. With the transitions between bands, the lowest plasmon lies at 13.33 eV, where that polarisation's ε₁ rises through zero and ε₂, with the free electrons' part, is 0.09.", "For light polarised along a, the ε₂ of the transitions between bands is already over 1 at 0.3 eV, the lowest energy that is looked at, so no onset is given. A clear window, in which it stays under 1 just above the plasmon, is looked for only where the plasmon lies under 5 eV.", "At 633 nm, by axis, ε is −19 + 29i along a, −13 + 32i along b and −5.5 + 21i along c. Depending on the polarisation, it reflects 73% along a, 69% along b and 60% along c, a contrast of 13 points.", "The absorption of a small sphere of it in water has no strong, clear peak between 0.5 and 5 eV, but rises to 101 μm² per μm³ by 5 eV. The sphere's plasmon needs ε₁ near −3.5 and a small ε₂.", "From 1.12 eV to 1.51 eV, ε₁ is negative for one polarisation and positive for another. But to count as hyperbolic it has to be larger in size than ε₂ in both, and no such range is 0.05 eV wide. Within that stretch it comes nearest at 1.24 eV, where ε is −14 + 42i along a, 3.0 + 40i along b and −19 + 36i along c."]}, "run_times": {"this_property": ["r²SCAN single point with independent-particle optics (18 atoms, 192 k-points, 48-point k-mesh for the optics, 187 bands, k·p interpolation between the k-points): 40 s on 16 vCPUs (AMD EPYC)."]}}